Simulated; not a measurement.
{"formula": "BaMnCl5", "space_group": "Cc", "property": "magnetic ordering temperature, exchange couplings and magnons", "method": {"name": "r²SCAN+U+rVV10 (U = 1.7 eV on Mn) fit to collinear orders' energies, with a classical Monte Carlo", "program": "The DFT code and UppASD 6.0.2", "known_error": "On oxides and fluorides with a U it was mostly too low, and came within a quarter of the measured ordering temperature for 7 of 9 in our first test but only 1 of 11 in a second, where it gave 0.1 to 2 times the measured one, and it was far too high for a ferromagnetic iodide."}, "notes": ["The couplings are from the energies of collinear orders, with the relaxed crystal held. 15 runs were made, in cells of up to 28 atoms. The k-meshes have 15 to 30 points.", "The magnons are from linear spin-wave theory without anisotropy.", "The Curie–Weiss temperature is much rougher than an ordering temperature, and can have the wrong sign where couplings compete.", "A coupling's neighbours are the number of such pairs that an atom of its first site has, on average.", "With the same couplings, quantum spins S would have mean-field and Curie–Weiss temperatures (S + 1)/S times as large as these classical ones.", "With a U the couplings and magnons may still be too strong. Classical spins order too low, which can hide that in the temperature.", "The remaining notes are on the crystal's structure and ground state.", "In our tests on five chlorides and bromides, the gap in r²SCAN with a U was up to 1.5 eV too narrow.", "r²SCAN+U+rVV10 can choose the wrong magnetic order, or give one to a crystal that really has none."], "structure": {"cell": {"a": 10.875, "b": 6.453, "c": 11.077, "beta": 116.77}, "sites": [["Ba", "4a", 0, 0.0254, 0], ["Mn", "4a", -0.0003, 0.4972, 0.26], ["Cl", "4a", 0.1262, 0.1993, 0.2988], ["Cl", "4a", 0.1947, 0.3108, 0.8612], ["Cl", "4a", 0.307, 0.1901, 0.6344], ["Cl", "4a", 0.3757, 0.2993, 0.1996], ["Cl", "4a", 0.4961, 0.0305, 0.9902]], "relaxed_in": "r²SCAN+U+rVV10 (U = 1.7 eV on Mn)", "starting_structure": "a calculated one from the Alexandria database"}, "values": {"neel_temperature_K": 37, "mean_field_temperature_K": 94, "curie_weiss_temperature_K": -79, "model_keeps_the_order": true, "magnon_bandwidth_meV": 13, "fastest_magnon_speed_km_per_s": 9.5, "slowest_magnon_speed_km_per_s": 1.9, "mean_spins_with_what_they_induce_μB": {"Mn": 4.0}, "chief_couplings": [{"pair": "Mn–Mn", "distance_Å": 5.54, "neighbours": 2, "spins": "opposed", "J_meV": -11.1}, {"pair": "Mn–Mn", "distance_Å": 6.32, "neighbours": 2, "spins": "opposed", "J_meV": -0.05}, {"pair": "Mn–Mn", "distance_Å": 6.45, "neighbours": 2, "spins": "parallel", "J_meV": 0.44}, {"pair": "Mn–Mn", "distance_Å": 6.58, "neighbours": 2, "spins": "parallel", "J_meV": 0.43}, {"pair": "Mn–Mn", "distance_Å": 6.61, "neighbours": 2, "spins": "parallel", "J_meV": 0.12}, {"pair": "Mn–Mn", "distance_Å": 8.48, "neighbours": 2, "spins": "opposed", "J_meV": -0.04}]}, "ground_state": {"method": "r²SCAN+U+rVV10", "program": "dft", "energy_above_hull_meV_per_atom": 12, "magnetic_order": "antiferromagnetic"}, "notes_on_the_results": {"notes": ["They are fitted to E = −Σ J e·e over pairs of unit vectors, so a positive J favours parallel spins. There are 7 couplings, out to 8.5 Å, which take in those of longer bonds. Of the couplings, 1 is too small to tell from none, and taken as none. The fit misses the energies by 0.05 meV per spin, where those energies span 24 meV per spin.", "All of one atom's couplings add up to: Mn +24.4 meV. In such a sum each counts as positive where it favours this order. In the model, parallel spins lie 22 meV per spin above this order, with the structure held.", "In the model this order is stable against every small turn, so no spiral, canting or other order lies lower."]}, "run_times": {"this_property": ["r²SCAN+U+rVV10 single point, 14 runs (spin-polarised): from 9 s (14 atoms, 30 k-points) to 42 s (28 atoms, 16 k-points) on 16 vCPUs, summing to 5.2 min.", "r²SCAN+U+rVV10 single point (14 atoms, 30 k-points, spin-polarised): 38 s on 4 vCPUs (Intel Xeon).", "UppASD, classical Heisenberg Monte Carlo temperature scan with the model's ground state and spin waves (4 spins and 24 couplings per cell, supercells of some thousands of spins): 17 s on 16 vCPUs (Intel Xeon).", "Together these used 90 vCPU-minutes."]}}